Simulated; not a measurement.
{"formula": "RbHClF", "space_group": "Ima2", "property": "band gap", "method": {"name": "HSE06, without phonons or spin–orbit coupling, but for the values that name the coupling", "program": "dft"}, "structure": {"cell": {"a": 7.913, "b": 6.609, "c": 6.647}, "sites": [["Rb", "4a", 0, 0, 0], ["H", "4b", 0.25, 0.054, 0.4249], ["Cl", "4b", 0.25, 0.6267, 0.127], ["F", "4b", 0.25, 0.1567, 0.3154]], "relaxed_in": "r²SCAN", "starting_structure": "a calculated one, made by putting other elements into a structure from the Materials Project or the Crystallography Open Database and relaxing it with the learned potential PET-OMat"}, "values": {"band_gap_eV": 6.41, "gap_type": "direct", "valence_top_at": "Γ", "conduction_bottom_at": "Γ", "least_direct_gap_eV": 6.41, "band_gap_with_spin_orbit_eV": 6.4}, "ground_state": {"method": "r²SCAN", "program": "dft", "energy_above_hull_meV_per_atom": 11, "band_gap_eV": 5.68, "magnetic_order": "none"}, "notes_on_the_results": {"notes": ["The gap with spin–orbit coupling is HSE06's, less the 0.01 eV that the coupling takes from the gap in r²SCAN on this structure."], "on_the_method": {"known_error": "In our tests on 19 halides to which it gave over 6 eV, HSE06 was 2 eV narrower than the measured gap on average."}}, "run_times": {"this_property": ["HSE06 single point with band energies (8 atoms, 3×3×3 k-mesh, bands at 5 k-points): 7 s on 16 vCPUs (Intel Xeon).", "r²SCAN+SOC single point with band energies (8 atoms, 4×4×4 k-mesh, with a search for the band edges over many further k-points): 27 s on 16 vCPUs (Intel Xeon).", "Together these used 9.1 vCPU-minutes.", "Of these, the runs added for a study of the band edges with spin–orbit coupling (methods run: r²SCAN+SOC) used 7.2 vCPU-minutes.", "A calculation may also rest on runs that weren't added for it."]}}